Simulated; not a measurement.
{"formula": "ZrMnPd6", "space_group": "P4/mmm", "property": "altermagnetism and spin splitting", "method": {"name": "r²SCAN", "program": "dft", "known_error": "Its classing of a given order agreed with a second analysis for all 137 antiferromagnets in our tests, so it is as sure as the calculated order and structure."}, "notes": ["These values belong to the calculated collinear order, which may well not be the real one, and another order would have others.", "The remaining notes are on the crystal's structure and ground state.", "r²SCAN can give a metal moments that are too large, or that the real one lacks, and can choose the wrong order."], "caution": "The crystal's structure or ground state is in some doubt; see the notes after the results.", "values": {"is_altermagnet": false, "largest_spin_moment_within_a_sphere_μB": 4.26}, "structure": {"cell": {"a": 3.959, "c": 7.894}, "sites": [["Zr", "1a", 0, 0, 0], ["Mn", "1b", 0, 0, 0.5], ["Pd", "1c", 0.5, 0.5, 0], ["Pd", "1d", 0.5, 0.5, 0.5], ["Pd", "4i", 0, 0.5, 0.2525]], "relaxed_in": "r²SCAN", "starting_structure": "a calculated one from the Alexandria database"}, "ground_state": {"method": "r²SCAN", "program": "dft", "energy_above_hull_meV_per_atom": 1, "magnetic_order": "antiferromagnetic", "kind_of_order_is_decided_in_this_method": false}, "notes_on_the_results": {"notes": ["In the calculated order, spins are parallel out to 5.60 Å, and opposed in all of the Mn–Mn pairs at 7.89 Å and in none at 7.92 Å. The real crystal's pattern can be another.", "It isn't an altermagnet, since a translation takes one spin's atoms to the other's, which makes the two spins' bands the same at every k-point. None of the orders that were searched is one.", "The remaining notes are on the crystal's structure and ground state.", "The magnetic order is undecided, since the lowest states are too close to rank with confidence."]}}